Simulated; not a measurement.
{"formula": "MnPt", "space_group": "P4/mmm", "property": "relaxed structure and ground state", "method": {"name": "PBE0", "program": "dft", "in_general": "The crystal is relaxed with density functional theory in a plane-wave PAW code, using PBE0, a hybrid functional with a quarter of exact exchange, with spin. DFT starts from a learned potential's guess (PET-MAD or PET-OMat) where that lies near the starting structure, and from the starting structure too where the guess goes far. A few collinear magnetic orders are tried wherever a moment survives, and the relaxation keeps the starting symmetry unless such an order lowers it. All this is at 0 K, for perfectly ordered crystals, without zero-point energy, spin–orbit coupling, a Hubbard U or long-range dispersion forces. Here r²SCAN relaxes each crystal first and searches its magnetic orders. PBE0 then relaxes it again on a coarser k-mesh, and its energy is corrected to the usual mesh by the change that r²SCAN shows between the two. In HSE06, where we tested it, that leaves an error of about 2 meV per atom in an insulator, and up to 20 in a metal. Where both functionals give a crystal no moments and a gap of over 0.15 eV, and r²SCAN shows that the coarser mesh displaces its structure, that is corrected in the same way.", "caveats": ["In a magnetic alloy or element, PBE0 has several states of the d orbitals, and one of lower symmetry may lie below this one. In our tests in HSE06 one did in four of eight such metals, by 0.04 to 0.21 eV per atom. Opposed spins can themselves lower the symmetry and reach such a state, so the difference between the two orders may be off by as much."]}, "notes": ["In a magnetic alloy or element, PBE0 has several states of the d orbitals, and one of lower symmetry may lie below this one. In our tests in HSE06 one did in four of eight such metals, by 0.04 to 0.21 eV per atom. Opposed spins can themselves lower the symmetry and reach such a state, so the difference between the two orders may be off by as much.", "PBE0 began from r²SCAN's result, and ran on a coarser k-mesh. Its energy is corrected to the usual mesh by the change that r²SCAN shows between the two, which in a metal leaves it uncertain by 5 to 20 meV per atom."], "values": {"volume_Å3_per_atom": 15.09, "density_g_per_cm3": 13.75, "formation_energy_eV_per_atom": -0.882, "band_gap_eV": 0.0, "magnetic_order": "antiferromagnetic", "net_spin_moment_μB_per_formula_unit": 0.0, "largest_atomic_spin_moment_μB": 4.31}, "structure": {"cell": {"a": 2.876, "c": 3.65}, "sites": [["Mn", "1a", 0, 0, 0], ["Pt", "1d", 0.5, 0.5, 0.5]], "relaxed_in": "PBE0", "starting_structure": "a measured one from the Crystallography Open Database", "before_relaxation": {"space_group": "P4/mmm", "cell": {"a": 2.83, "c": 3.66}, "sites": [["Mn", "1a", 0, 0, 0], ["Pt", "1d", 0.5, 0.5, 0.5]]}}, "measured": ["Measured at an unlisted temperature: a = 2.830 Å and c = 3.660 Å (Philosophical Magazine, Serie 8 10, 291, 1964; COD 1523307). The relaxed volume is 3.0% larger."], "notes_on_the_results": {"notes": ["Relaxed MnPt: space group P4/mmm, 2 atoms in the primitive cell, 15.09 Å³ per atom, 13.75 g/cm³", "Neighbours: Mn has 8 Pt at 2.73 Å and 4 Mn at 2.88 Å [cuboctahedron]. Pt has 8 Mn at 2.73 Å and 4 Pt at 2.88 Å [cuboctahedron].", "Formation energy: −0.882 eV per atom, from antiferromagnetic δ-Mn (space group Im-3m, not its usual form) and fcc Pt (space group Fm-3m, ferromagnetic in the lowest state that our search found in PBE0, unlike the real metal).", "Magnetism: antiferromagnetic, with no net moment. Spins are opposed in all of the Mn–Mn pairs at 2.88 Å and in none at 3.65 Å. The spins form alternating (110) layers, 2.0 Å apart. The moments within atomic spheres, whose radii are about 0.4 of each atom's shortest bond and so grow with it, are Mn ±4.31 μB. r²SCAN searched the magnetic orders from 14 collinear starts, and its best with opposed spins was then relaxed in PBE0, as were parallel spins. In PBE0 it lies 157 meV per Mn below them, give or take 40 on these k-meshes. In r²SCAN itself, the best order with opposed spins lies 185 meV per Mn below parallel spins.", "r²SCAN had relaxed the crystal to 14.69 Å³ per atom.", "Band gap (PBE0): none, so it is a metal."]}, "run_times": {"this_calculation": ["r²SCAN single point, 22 runs (spin-polarised): from 6 s (2 atoms, 288 k-points) to 34 s (8 atoms, 432 k-points, light settings) on 4 vCPUs, summing to 5.8 min.", "r²SCAN relaxation, 3 runs (spin-polarised): from 11 s (4 atoms, 640 k-points, 5 steps) to 32 s (2 atoms, 2,880 k-points, 6 steps) on 4 vCPUs (Intel Xeon), summing to 67 s.", "r²SCAN relaxation, 3 runs (spin-polarised): from 6 s (4 atoms, 640 k-points, 7 steps) to 15 s (4 atoms, 3,528 k-points, 5 steps) on 16 vCPUs (Intel Xeon), summing to 29 s.", "r²SCAN single point (2 atoms, 1,728 k-points, spin-polarised, light settings): 8 s on 4 vCPUs (Intel Xeon).", "PBE0 single point, 4 runs (spin-polarised): from 2.1 min (2 atoms, 1,728 k-points) to 2.8 min (4 atoms, 864 k-points) on 16 vCPUs, summing to 9.8 min.", "PBE0 relaxation, 2 runs (spin-polarised): 9.9 min (2 atoms, 1,728 k-points, 6 steps) and 23 min (4 atoms, 864 k-points, 5 steps) on 16 vCPUs.", "Together these used 12 vCPU-hours."]}}